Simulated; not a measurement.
{"formula": "Rh2MnSb", "space_group": "I4/mmm", "property": "Mössbauer parameters", "of": {"nucleus": "121Sb"}, "method": {"name": "r²SCAN", "program": "dft", "known_error": "In our tests its isomer shifts missed 16 measured ones by 0.5 mm/s on average, and its quadrupole couplings missed 83 measured ones of various elements, three of them Sb's, by 10% in the median."}, "notes": ["The parameters are for atoms at rest. Velocities are for the γ ray of 37.13 keV. The coupling is eQVzz, for the ground level's tabulated quadrupole moment Q of −543 mb (Stone, IAEA, INDC(NDS)-0833, 2021).", "The hyperfine field rests on the calculated magnetic order, leaves out its orbital and dipolar parts, and isn't given as a value. At Sb in Pd₂MnSb it was 15% too large (Phys. Rev. C 13, OSTI 7362589).", "The isomer shift is against InSb, from the density at the nucleus by a straight line that is fitted to the measured shifts of 16 sites. In our tests that line put InSb itself at +0.47 mm/s, and not at zero. How well it ranks similar crystals hasn't been tested.", "Spin–orbit coupling is left out, which can move the gradients at and beside Sb. In our tests it moved some heavy elements' by next to nothing, and Bi's in Bi₂Se₃ by over half.", "The gradients are those of the magnetic state, whose order, uneven filling of the orbitals or slight distortion can give a site a gradient or an asymmetry that the structure's symmetry forbids.", "The remaining notes are on the crystal's structure and ground state.", "r²SCAN can give a metal moments that are too large, or that the real one lacks, and can choose the wrong order."], "values": {"sites": {"Sb": {"isomer_shift_mm_per_s": 3.23, "quadrupole_coupling_mm_per_s": 1.75, "Vzz_1e21_V_per_m2": -4.0, "asymmetry": 0, "Vzz_axis": "along c", "contact_hyperfine_field_T": null}}}, "structure": {"cell": {"a": 4.158, "c": 7.078}, "sites": [["Rh", "4d", 0, 0.5, 0.25], ["Mn", "2a", 0, 0, 0], ["Sb", "2b", 0, 0, 0.5]], "relaxed_in": "r²SCAN", "starting_structure": "a calculated one from the Materials Cloud three-dimensional crystals database, as copied in the data set Massive Atomic Diversity"}, "ground_state": {"method": "r²SCAN", "program": "dft", "energy_above_hull_meV_per_atom": 29, "magnetic_order": "ferromagnetic"}, "notes_on_the_results": {"notes": ["At Sb the calculation gives a contact hyperfine field of +9.2 T, counted as positive along the crystal's net spin moment.", "By Löwdin's projections, Sb's valence shell holds 1.51 s and 3.48 p electrons, of which the p orbital along the axis of Vzz holds 1.18 electrons, and the two across it 1.15 each on average. These counts move charge from anions to cations, so they compare only between sites with like neighbours, and to about 0.03 electron. In our tests an imbalance of under 0.2 electron followed the gradient poorly. In a few test crystals an s electron was worth about −19 mm/s of shift, and a p electron +1."]}, "run_times": {"this_property": ["r²SCAN single point with electric field gradients, 2 runs (4 atoms, spin-polarised): 25 s (6,400 k-points) and 71 s (18,000 k-points) on 16 vCPUs (AMD EPYC).", "r²SCAN single point (4 atoms, 3,456 k-points, spin-polarised): 72 s on 4 vCPUs (AMD EPYC).", "Together these used 30 vCPU-minutes."]}}